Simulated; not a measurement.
{"material": "amorphous SiO₂/largely crystalline HfO₂ with an oxide layer of 75% Yb and 25% Sr", "family": "dipole layers between amorphous silica and largely crystalline hafnia", "design": {"dopant": "Yb", "codopant": "Sr", "share": 25}, "added_cations_1e14_per_cm2": {"Sr": 1.81, "Yb": 5.44}, "method": "Learned potentials made this structure. NEP89 quenched the two films, and PET-MAD relaxed them, and then, with every mass set to 25 u, melted the middle of the stack at 5000 K, held it at 3200 K for 4.5 ps, cooled it to 1400 K in 9 ps and then to 100 K, and relaxed it. r²SCAN in VASP at 420 eV (PAW, Γ point, dipole correction) then relaxed it for up to 12 steps, towards 0.12 eV/Å. Atoms tagged 0 stayed where the potentials put them, and those tagged 2 moved as one body. A threshold shift is the vacuum step of a blank, which is the same stack with a layer of HfO₂, less this stack's. The learned potential is poor for open 4f shells, so it melted Lu in place of Yb, and only the DFT relaxation tells the two apart. There Yb is trivalent, with its 4f electrons held in the core, so their levels are left out of the gap. Our DFT code has no PAW file of Eu, Gd or Yb with 4f in the core, so VASP calculated these cells. The undoped ones are our DFT code's.", "check_against_measurements": "This method missed its check: for six elements, differences between mean shifts were 0.32 V off, where 0.25 was allowed and predicting no change gives 0.44. That supports a large change's direction, and not its size. The other quantities are unchecked. Measured with Sr alone, in other stacks: the most negative of five caps of unknown dose (Kirsch et al., Applied Physics Letters, 2008), whose shifts were 0.25 to 0.6 V in size (Sivasubramani et al., VLSI Symposium 2007). No measured shift was compared for Yb.", "limits": "There is no silicon channel, gate metal or fixed charge, and the layer was put at the interface by hand. The potentials have no explicit long-range electrostatics. PET-MAD's energies favour large dipoles more than r²SCAN's do, so it probably exaggerates differences between layers. The slab's free faces can set its gap. The melt's height is fixed by an assumed volume for each oxide, which the added thickness mostly repeats.", "note": "This is one small glass. Its step scatters from glass to glass by 0.6 to 1.2 V, depending on the layer, so only the mean of many is a prediction. A state's shares are of its weight inside VASP's PAW spheres, and another division would give other shares.", "zero_of_the_shifts": "The blank only adds HfO₂ to HfO₂, which should shift nothing, yet its vacuum step lies 0.26 ± 0.05 V from that of the stack with no layer, for an unknown cause. So the zero of these shifts is unsure by about that much, and those from the blank were mostly more negative than the measured ones.", "threshold_shift_of_all_cells_V": {"mean": -0.468, "standard_error": 0.078, "cells": 127, "mean_from_the_stack_with_no_layer": -0.205}, "r2SCAN": {"vacuum_step_hafnia_less_silica_eV": -1.777, "slab_gap_eV": 3.539, "highest_filled_state_shares": {"O": 0.98, "Si": 0.01, "Hf": 0.0, "Sr": 0.0, "Yb": 0.01}, "lowest_empty_state_shares": {"O": 0.16, "Si": 0.0, "Hf": 0.83, "Sr": 0.0, "Yb": 0.01}, "threshold_shift_V": 0.811, "largest_force_left_eV_per_angstrom": 0.108, "dopants": {"Sr": {"effective_coordination_number": 5.86, "oxygen_bond_angstrom": 2.568, "share_of_its_oxygens_on_Si": 0.75, "share_of_its_oxygens_on_Hf": 0.33}, "Yb": {"effective_coordination_number": 4.98, "oxygen_bond_angstrom": 2.194, "share_of_its_oxygens_on_Si": 0.63, "share_of_its_oxygens_on_Hf": 0.48}}, "Si_O_Si_bridges": 39, "oxygens_on_one_Si": 18, "O_O_bonds": 0}, "HSE06_on_that_structure": {"slab_gap_eV": 4.768}, "structure_from_the_learned_potentials": {"cell_angstrom": [10.5, 10.5, 29.0], "elements": "O Si Si Si O O O Si O O O O O O O Si O O Si Si O O Si O O Si O O Si O Si O Si O Si O O O Si O O O O O Si Si O O O Si O O O O Si O O Si O O O O O Si O Si O Si Si Si O O O O Hf O O O Hf Hf O Hf O Hf Hf O O Hf O O O O Hf O O O O Hf Hf O O O Hf O O Hf O O O O Hf O Hf Hf O O Hf Hf Hf O O O O O O O O O Hf O O Hf Hf Hf Hf O O O O Hf O O O O Sr Yb Yb O O O O Yb O O Yb O O O O O Yb Yb Sr", "tags": "0001010110010101001110110111000101111000000100001001010101111010110001011212121111122222121211121222222211212221121212112122121111212212112221111111111111111111111", "positions_angstrom": [[7.743, 0.365, 5.588], [9.655, 6.299, 8.207], [7.18, 1.645, 6.463], [7.806, 7.261, 14.43], [1.966, 5.513, 5.79], [2.675, 3.853, 9.758], [10.245, 7.582, 7.422], [2.876, 9.468, 10.272], [2.07, 0.28, 10.888], [6.762, 8.245, 5.394], [7.498, 1.3, 8.041], [1.162, 9.966, 15.145], [8.402, 5.485, 7.556], [7.069, 8.759, 14.784], [0.429, 5.288, 8.129], [10.428, 0.16, 14.365], [3.124, 0.401, 6.815], [3.268, 7.054, 7.552], [5.55, 5.067, 15.19], [2.78, 4.069, 11.355], [8.167, 7.064, 12.91], [9.973, 4.476, 5.837], [5.646, 3.79, 12.479], [6.233, 10.233, 12.708], [5.882, 6.712, 7.381], [2.179, 7.082, 12.162], [9.29, 0.852, 15.324], [6.559, 8.065, 11.223], [1.796, 0.036, 7.684], [5.55, 1.588, 6.264], [4.544, 6.226, 8.139], [2.498, 8.057, 10.911], [3.195, 3.532, 8.231], [9.047, 6.734, 9.679], [0.17, 2.52, 12.397], [10.187, 9.834, 10.277], [6.663, 6.324, 15.204], [1.057, 1.199, 8.579], [6.973, 10.341, 8.59], [4.412, 6.795, 5.254], [4.245, 4.676, 7.757], [9.366, 8.758, 5.402], [4.045, 2.17, 8.34], [4.13, 3.304, 11.918], [7.913, 9.271, 5.983], [8.308, 4.665, 6.159], [7.144, 5.593, 5.355], [2.264, 9.379, 8.73], [0.657, 1.282, 13.387], [2.872, 6.86, 5.975], [5.365, 10.351, 8.232], [4.91, 6.383, 9.664], [7.734, 9.245, 7.632], [4.428, 9.774, 10.775], [6.051, 6.814, 5.769], [10.413, 1.905, 10.91], [7.751, 3.126, 6.133], [6.235, 10.102, 14.326], [4.191, 5.446, 15.95], [2.73, 7.658, 13.575], [0.565, 7.142, 12.403], [1.903, 3.441, 7.219], [1.596, 3.323, 12.209], [0.908, 4.65, 6.696], [2.735, 5.615, 11.775], [5.997, 9.539, 11.224], [0.64, 10.018, 6.713], [0.274, 8.526, 6.222], [4.538, 0.976, 7.382], [0.582, 0.652, 10.122], [1.712, 7.989, 5.584], [9.836, 9.423, 13.453], [4.676, 10.215, 14.8], [2.206, 5.78, 21.924], [10.269, 2.317, 19.547], [10.179, 2.285, 21.718], [6.427, 9.236, 17.963], [2.207, 9.281, 21.927], [5.127, 2.1, 19.609], [4.776, 5.932, 19.555], [1.856, 7.389, 16.364], [9.88, 5.627, 19.656], [8.757, 3.725, 19.262], [3.673, 9.28, 23.325], [6.337, 0.537, 22.223], [7.452, 2.288, 21.925], [4.925, 5.786, 21.741], [6.337, 7.535, 22.223], [4.006, 10.3, 17.505], [4.968, 0.534, 23.697], [0.828, 7.396, 20.022], [7.783, 4.037, 23.741], [10.139, 9.28, 19.498], [6.126, 5.882, 18.087], [9.028, 8.81, 17.786], [7.45, 9.286, 21.928], [9.245, 6.96, 15.274], [3.673, 2.279, 23.325], [8.93, 2.285, 23.305], [10.222, 7.535, 23.672], [7.781, 0.538, 23.74], [10.178, 5.784, 21.718], [3.672, 5.78, 23.323], [4.924, 9.285, 21.742], [1.122, 2.206, 18.062], [2.3, 0.622, 18.487], [2.525, 7.529, 23.741], [6.229, 0.496, 20.116], [2.525, 4.03, 23.741], [4.968, 7.531, 23.698], [1.093, 0.53, 22.206], [3.568, 2.338, 15.473], [9.978, 5.317, 16.319], [1.093, 4.03, 22.203], [1.332, 9.304, 18.344], [2.524, 0.53, 23.746], [7.261, 4.096, 17.837], [8.93, 5.784, 23.305], [1.983, 7.202, 18.302], [5.826, 4.025, 19.889], [10.223, 4.032, 23.674], [8.554, 5.842, 17.925], [10.22, 0.535, 23.673], [4.968, 4.034, 23.699], [8.828, 7.51, 19.954], [4.926, 2.287, 21.742], [3.679, 0.526, 19.94], [3.778, 7.809, 19.093], [4.995, 9.435, 19.46], [3.151, 5.391, 18.584], [2.207, 2.279, 21.927], [7.518, 7.546, 18.478], [1.092, 7.531, 22.203], [8.928, 9.284, 23.305], [4.876, 1.312, 16.435], [7.452, 5.785, 21.926], [0.534, 5.714, 18.018], [9.15, 0.635, 18.98], [7.783, 7.534, 23.74], [6.337, 4.036, 22.224], [10.178, 9.285, 21.718], [3.838, 2.359, 18.07], [1.063, 4.532, 15.623], [6.46, 2.039, 17.894], [4.072, 7.918, 15.565], [2.742, 3.987, 16.758], [8.094, 0.142, 17.204], [9.433, 3.186, 13.131], [0.696, 4.082, 20.156], [8.723, 3.754, 16.375], [6.748, 0.795, 15.388], [0.756, 7.968, 14.551], [6.327, 2.564, 13.254], [6.103, 7.61, 20.068], [9.461, 8.231, 11.514], [6.514, 4.502, 11.362], [7.037, 10.29, 10.188], [6.247, 3.787, 15.94], [5.244, 4.892, 13.628], [0.909, 0.561, 20.119], [8.007, 2.598, 14.567], [6.866, 6.225, 10.352], [3.176, 1.222, 13.276]]}, "structure_after_r2SCAN": {"cell_angstrom": [10.5, 10.5, 29.0], "elements": "O Si Si Si O O O Si O O O O O O O Si O O Si Si O O Si O O Si O O Si O Si O Si O Si O O O Si O O O O O Si Si O O O Si O O O O Si O O Si O O O O O Si O Si O Si Si Si O O O O Hf O O O Hf Hf O Hf O Hf Hf O O Hf O O O O Hf O O O O Hf Hf O O O Hf O O Hf O O O O Hf O Hf Hf O O Hf Hf Hf O O O O O O O O O Hf O O Hf Hf Hf Hf O O O O Hf O O O O Sr Yb Yb O O O O Yb O O Yb O O O O O Yb Yb Sr", "tags": "0001010110010101001110110111000101111000000100001001010101111010110001011212121111122222121211121222222211212221121212112122121111212212112221111111111111111111111", "positions_angstrom": [[7.743, 0.365, 5.588], [9.655, 6.299, 8.207], [7.18, 1.645, 6.463], [7.857, 7.037, 14.123], [1.966, 5.513, 5.79], [2.603, 3.858, 9.712], [10.245, 7.582, 7.422], [2.878, 9.424, 10.236], [2.008, 0.181, 10.878], [6.762, 8.245, 5.394], [7.498, 1.3, 8.041], [1.134, 9.792, 15.125], [8.402, 5.485, 7.556], [7.281, 8.582, 14.542], [0.429, 5.288, 8.129], [10.491, 0.008, 14.233], [3.124, 0.401, 6.815], [3.268, 7.054, 7.552], [5.663, 4.866, 14.761], [2.821, 3.994, 11.293], [8.094, 6.855, 12.564], [9.973, 4.476, 5.837], [5.775, 3.544, 12.075], [6.342, 10.111, 12.553], [5.882, 6.712, 7.381], [2.255, 6.994, 12.028], [9.247, 0.616, 15.092], [6.445, 8.003, 11.013], [1.796, 0.036, 7.684], [5.55, 1.588, 6.264], [4.544, 6.226, 8.139], [2.61, 7.954, 10.781], [3.195, 3.532, 8.231], [9.068, 6.725, 9.67], [0.25, 2.447, 12.385], [10.15, 9.795, 10.148], [6.651, 6.217, 14.927], [1.057, 1.199, 8.579], [6.973, 10.341, 8.59], [4.412, 6.795, 5.254], [4.245, 4.676, 7.757], [9.366, 8.758, 5.402], [4.045, 2.17, 8.34], [4.183, 3.164, 11.698], [7.913, 9.271, 5.983], [8.308, 4.665, 6.159], [7.144, 5.593, 5.355], [2.264, 9.379, 8.73], [0.734, 1.171, 13.33], [2.872, 6.86, 5.975], [5.365, 10.351, 8.232], [4.922, 6.308, 9.667], [7.734, 9.245, 7.632], [4.397, 9.843, 10.779], [6.051, 6.814, 5.769], [10.404, 1.85, 10.909], [7.751, 3.126, 6.133], [6.304, 9.828, 14.112], [4.228, 5.093, 15.437], [2.764, 7.636, 13.423], [0.631, 7.028, 12.211], [1.903, 3.441, 7.219], [1.683, 3.213, 12.167], [0.908, 4.65, 6.696], [2.841, 5.519, 11.773], [5.986, 9.486, 11.095], [0.64, 10.018, 6.713], [0.274, 8.526, 6.222], [4.538, 0.976, 7.382], [0.548, 0.615, 10.081], [1.712, 7.989, 5.584], [9.952, 9.289, 13.259], [4.734, 9.847, 14.539], [2.161, 5.379, 21.413], [10.238, 1.919, 19.059], [10.134, 1.884, 21.206], [6.374, 8.832, 17.484], [2.162, 8.88, 21.416], [5.054, 1.715, 19.143], [4.776, 5.545, 19.08], [1.877, 6.996, 16.01], [9.834, 5.213, 19.172], [8.728, 3.365, 18.864], [3.628, 8.878, 22.813], [6.292, 0.136, 21.711], [7.407, 1.887, 21.414], [4.88, 5.385, 21.229], [6.292, 7.133, 21.712], [3.958, 9.868, 17.096], [4.923, 0.132, 23.186], [0.786, 6.982, 19.577], [7.738, 3.636, 23.23], [10.1, 8.877, 19.027], [6.107, 5.498, 17.628], [8.995, 8.445, 17.333], [7.405, 8.885, 21.416], [9.297, 6.623, 14.878], [3.628, 1.878, 22.813], [8.884, 1.884, 22.794], [10.177, 7.134, 23.161], [7.736, 0.136, 23.229], [10.133, 5.383, 21.206], [3.626, 5.379, 22.811], [4.879, 8.884, 21.23], [1.055, 1.768, 17.578], [2.225, 0.198, 18.003], [2.48, 7.128, 23.229], [6.163, 0.11, 19.61], [2.48, 3.629, 23.229], [4.923, 7.13, 23.186], [1.048, 0.129, 21.694], [3.696, 2.053, 15.044], [10.002, 4.892, 15.851], [1.048, 3.629, 21.691], [1.306, 8.858, 17.944], [2.479, 0.128, 23.234], [7.257, 3.74, 17.439], [8.884, 5.383, 22.794], [1.959, 6.76, 17.916], [5.794, 3.639, 19.421], [10.178, 3.63, 23.162], [8.531, 5.468, 17.455], [10.175, 0.133, 23.162], [4.923, 3.632, 23.187], [8.8, 7.113, 19.467], [4.88, 1.886, 21.23], [3.62, 0.121, 19.462], [3.783, 7.39, 18.579], [4.936, 9.05, 18.971], [3.158, 4.979, 18.118], [2.162, 1.877, 21.415], [7.496, 7.161, 17.998], [1.047, 7.13, 21.691], [8.883, 8.883, 22.794], [4.836, 0.923, 16.075], [7.406, 5.384, 21.414], [0.505, 5.312, 17.556], [9.099, 0.238, 18.583], [7.738, 7.133, 23.228], [6.292, 3.634, 21.712], [10.133, 8.883, 21.206], [3.749, 1.948, 17.626], [1.096, 4.13, 15.201], [6.371, 1.719, 17.458], [4.145, 7.634, 15.419], [2.806, 3.643, 16.274], [8.043, -0.223, 16.823], [9.52, 3.151, 13.109], [0.673, 3.676, 19.661], [8.806, 3.323, 16.099], [6.726, 0.567, 15.12], [0.802, 7.808, 14.363], [6.382, 2.306, 12.885], [6.08, 7.216, 19.582], [9.532, 8.151, 11.353], [6.595, 4.136, 10.86], [7.059, 10.293, 10.169], [6.421, 3.612, 15.484], [5.586, 4.771, 13.162], [0.877, 0.176, 19.629], [7.978, 2.326, 14.287], [6.91, 6.106, 10.324], [3.347, 1.042, 12.87]]}, "run_times": ["melt and quench of 2 cells with the learned potential PET-MAD, 64 runs (163 atoms): 2,283 to 5,986 s each on 4 vCPUs (AMD EPYC, Intel Xeon).", "r²SCAN relaxation in VASP, 127 runs (163 atoms): 1,312 to 5,011 s each on 16 vCPUs (AMD EPYC, Intel Xeon).", "HSE06 single point in VASP, 4 runs (163 atoms): 970 to 1,998 s each on 16 vCPUs (AMD EPYC)."]}